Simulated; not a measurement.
{"formula": "Sr2Ce2Ge2O", "space_group": "I4/mmm", "property": "band gap", "method": {"name": "HSE06, without phonons or spin–orbit coupling", "program": "dft", "known_error": "In our tests HSE06 left no gap in two magnets that are measured to have one of about 1 eV or more."}, "notes": ["The calculation keeps the crystal's symmetry, so it could miss a gap that needs orbitals or charges to order, or atoms to pair.", "The remaining notes are on the crystal's structure and ground state.", "r²SCAN leaves the 4f electron of trivalent Ce at the Fermi level, which can make an insulator a metal. A partly filled 4f shell has several states in r²SCAN, and a calculation can end in one that is up to 0.1 eV per atom above the lowest.", "r²SCAN can give a metal moments that are too large, or that the real one lacks, and can choose the wrong order."], "caution": "Some of these results are doubtful; see the notes after them.", "values": {"band_gap_eV": 0.0}, "structure": {"cell": {"a": 4.818, "c": 16.611}, "sites": [["Sr", "4e", 0, 0, 0.18], ["Ce", "4c", 0, 0.5, 0], ["Ge", "4e", 0, 0, 0.3744], ["O", "2a", 0, 0, 0]], "relaxed_in": "r²SCAN", "starting_structure": "a guess, made by putting other elements into another crystal's structure, and relaxing or resizing it with learned potentials"}, "ground_state": {"method": "r²SCAN", "program": "dft", "energy_above_hull_meV_per_atom": 0, "band_gap_eV": 0.0, "magnetic_order": "ferromagnetic", "kind_of_order_is_decided_in_this_method": false}, "notes_on_the_results": {"notes": ["Neither spin has a gap at the Fermi level in HSE06.", "HSE06's state is the lower of two that were found with the d or f orbitals filled differently, by 16 meV per atom.", "The remaining notes are on the crystal's structure and ground state.", "The magnetic order is undecided, since an order that lay near or below parallel spins in rougher runs has no final run on this structure."]}, "run_times": {"this_property": ["HSE06 single point with band energies, 2 runs (7 atoms, 72 k-points, bands at 7 k-points, spin-polarised): 2.5 to 3.6 min each on 16 vCPUs (AMD EPYC).", "PBEsol+U single point, 2 runs (7 atoms, 18 k-points, spin-polarised): 12 to 19 s each on 4 vCPUs (Intel Xeon).", "PBEsol+U search for the lowest filling of the orbitals (7 atoms, 18 k-points, spin-polarised, light settings): 21 s on 4 vCPUs (Intel Xeon).", "Together these used 1.7 vCPU-hours."]}}